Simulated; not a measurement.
{"formula": "Sc2PuI6", "space_group": "C2/m", "property": "altermagnetism and spin splitting", "method": {"name": "r²SCAN+rVV10", "program": "dft", "known_error": "Its classing of a given order agreed with a second analysis for all 137 antiferromagnets in our tests, so it is as sure as the calculated order and structure."}, "notes": ["These values belong to the calculated collinear order, which may well not be the real one, and another order would have others.", "The values leave out spin–orbit coupling.", "The remaining notes are on the crystal's structure and ground state.", "A partly filled 5f shell has several states in r²SCAN, and a calculation can end in one that is up to 0.1 eV per atom above the lowest, with another gap and another ranking of the magnetic orders.", "The moments on plutonium are the spins alone, without the orbital moment, which opposes the spin and is usually as large or larger. The real moments on plutonium, and their order, may be quite different, or they may vanish. With five 5f electrons plutonium's real moment is about 1 μB at most, and with six it is zero, so a larger spin here doesn't mean a larger real moment.", "r²SCAN puts the filled 5f levels of plutonium too high and the empty ones too low, so the real gap may be much wider than r²SCAN's, as it was by 1.5 to 2 eV in our tests of three dioxides.", "The ground state's band edges weren't searched for again with spin–orbit coupling, so its gap with that may be too wide. The ground state's two gaps alone don't show whether spin–orbit coupling has inverted the bands.", "r²SCAN+rVV10 can choose the wrong magnetic order, or give one to a crystal that really has none."], "caution": "The crystal's structure or ground state is in some doubt; see the notes after the results.", "structure": {"cell": {"a": 16.379, "b": 4.037, "c": 10.239, "beta": 111.97}, "sites": [["Sc", "4i", 0.3499, 0, 0.6972], ["Pu", "2a", 0, 0, 0], ["I", "4i", 0.0234, 0, 0.3201], ["I", "4i", 0.2939, 0, 0.3715], ["I", "4i", 0.3483, 0, 0.9786]], "relaxed_in": "r²SCAN+rVV10", "starting_structure": "a calculated one from the Alexandria database"}, "values": {"is_altermagnet": false, "largest_spin_moment_within_a_sphere_μB": 5.41}, "ground_state": {"method": "r²SCAN+rVV10", "program": "dft", "energy_above_hull_meV_per_atom": 9, "magnetic_order": "antiferromagnetic", "kind_of_order_is_decided_in_this_method": false}, "notes_on_the_results": {"notes": ["In the calculated order, spins are parallel out to 4.04 Å, and opposed in all of the Sc–Sc pairs at 4.60 Å and in none at 6.31 Å. The real crystal's pattern can be another.", "It isn't an altermagnet, since a translation takes one spin's atoms to the other's, which makes the two spins' bands the same at every k-point. None of the orders that were searched is one.", "The remaining notes are on the crystal's structure and ground state.", "The magnetic order is undecided, since the lowest states are too close to rank with confidence."]}}